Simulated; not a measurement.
{"formula": "Ba2IrSbN", "space_group": "P4/mmm", "property": "Mössbauer parameters", "of": {"nucleus": "193Ir"}, "method": {"name": "r²SCAN+rVV10", "program": "dft", "known_error": "These runs use's own PAW data, which differ from the ground state's."}, "notes": ["Spin–orbit coupling is left out, which can move the gradients at and beside Ir and Sb. In our tests it moved some heavy elements' by next to nothing, and Bi's in Bi₂Se₃ by over half."], "structure": {"cell": {"a": 6.064, "c": 3.709}, "sites": [["Ba", "2e", 0, 0.5, 0.5], ["Ir", "1a", 0, 0, 0], ["Sb", "1c", 0.5, 0.5, 0], ["N", "1b", 0, 0, 0.5]], "relaxed_in": "r²SCAN+rVV10", "starting_structure": "a calculated one from the Alexandria database"}, "values": {"sites": {"Ir": {"isomer_shift_mm_per_s": 2.08, "quadrupole_splitting_mm_per_s": -10.02, "Vzz_1e21_V_per_m2": -65.0, "asymmetry": 0, "Vzz_axis": "along c (towards a neighbouring N)"}}}, "ground_state": {"method": "r²SCAN+rVV10", "program": "dft", "energy_above_hull_meV_per_atom": 70, "magnetic_order": "none"}, "notes_on_the_results": {"notes": ["The parameters are for atoms at rest. Velocities are for the γ ray of 73 keV. The splitting has the sign of eQVzz, for the ground level's tabulated quadrupole moment Q of +751 mb (Stone, IAEA, INDC(NDS)-0833, 2021).", "By Löwdin's projections in the DFT code, Ir's d orbitals hold 7.73 electrons, and dxy + dx²−y² − (dxz + dyz)/2 − dz² is +1.08, with z along the axis of Vzz. These counts move charge from anions to cations, so they compare only between sites with like neighbours, and to about 0.03 electron. A positive imbalance makes Vzz more positive, but uneven p orbitals, which aren't counted, often outweigh it.", "The isomer shift is against Ir metal, from the density at the nucleus by a straight line that is fitted to the measured shifts of 7 sites. So few sites make the known error itself unsure, and five of them are complex ions, which we calculated in salts of our own choice."]}, "run_times": {"this_property": ["r²SCAN+rVV10 single point with electric field gradients (5 atoms, 2,904 k-points): 16 s on 4 vCPUs (Intel Xeon).", "r²SCAN+rVV10 single point with electric field gradients on a coarser k-mesh as a check (5 atoms, 1,408 k-points): 33 s on 4 vCPUs (Intel Xeon).", "r²SCAN+rVV10 single point (5 atoms, 648 k-points): 9 s on 4 vCPUs (AMD EPYC).", "Together these used 3.9 vCPU-minutes."]}}